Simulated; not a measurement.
{"formula": "La2Pd6Zn", "space_group": "P-3m1", "property": "orbital make-up of the electronic states", "method": {"name": "r²SCAN, with Löwdin's projections of the states", "program": "our DFT code", "known_error": "In our tests on 61 crystals, our DFT code and VASP agreed within 0.05 eV on a centre and 1 point on a share nine times in ten, but another choice of orbitals often changes a share by 10 to 60% of itself, and typically moves a centre by 0.1 eV, or by 0.3 for an early metal's d and 0.7 for a metal's p."}, "notes": ["Our DFT code projects the states on free atoms' orbitals, made orthogonal by Löwdin's method, and our own script averages over energy, so counts and shares are approximate.", "A shell's centre is the mean energy of the middle 80% of its filled states, over all its element's atoms, and its marks are the means around their 10% and 90% points. Its count includes its share of the bonds, so a formally empty shell has one too.", "In our tests against measurement (in arXiv:1505.05245 and arXiv:2007.11150), r²SCAN put the d states of Zn and Cd 1.6 to 3.2 eV too high.", "Energies are from the Fermi level, and states are counted down to −12 eV, or −17 for La 5d and Zn 3d. A shell may have gaps between its marks, so its centre is a mean and needn't be a level. Weight in a distant band can pull a mark far out, and the centre too.", "Densities of states are of both spins, and are converged to about 5%, except beside narrow peaks and in dips. Those at the Fermi level are averaged over about 0.1 eV, so beside a steep edge they take in its tail.", "The d shell of La is wide enough to take in part of the neighbours' states, so its weight in the filled states and at the Fermi level can be too high.", "The f shell of La is empty in the free atom, so its count is mixed in from other states, and its weight in the filled states and at the Fermi level depends much on the projection."], "caution": "Some of these results are doubtful; see the notes after them.", "values": {"filled_shells": {"La 5d": {"electrons_per_atom": 2.1, "centre_eV": -2.8, "lower_mark_eV": -4.8, "upper_mark_eV": -0.7}, "La 4f": {"electrons_per_atom": 0.2, "centre_eV": -2.36, "lower_mark_eV": -4.1, "upper_mark_eV": -0.7}, "Pd 4d": {"electrons_per_atom": 9.3, "centre_eV": -2.85, "lower_mark_eV": -4.2, "upper_mark_eV": -1.4}, "Zn 3d": {"electrons_per_atom": 10.0, "centre_eV": -7.22, "lower_mark_eV": -7.3, "upper_mark_eV": -6.7}}, "states_at_the_fermi_level_per_eV_per_atom": 0.26, "mean_states_per_eV_per_atom_in_ranges_from_the_fermi_level": {"−1.5 to 0 eV": 0.66, "−0.3 to 0 eV": 0.25, "0 to 0.3 eV": 0.23, "0 to 1.5 eV": 0.4}, "shares_at_the_fermi_level_percent": {"La 5d": 29, "Pd 4d": 22, "La 4f": 3, "the rest": 45}, "states_at_the_fermi_level_per_eV_per_atom_of_its_element": {"La 5d": 0.34, "La 4f": 0.036, "Pd 4d": 0.085, "Zn 3d": 0.008}}, "structure": {"cell": {"a": 5.76, "c": 5.927}, "sites": [["La", "2d", "1/3", "2/3", 0.1935], ["Pd", "6i", 0.1717, 0.8283, 0.6888], ["Zn", "1a", 0, 0, 0]], "relaxed_in": "r²SCAN", "starting_structure": "a calculated one from the Alexandria database"}, "ground_state": {"method": "r²SCAN", "program": "our DFT code", "energy_above_hull_meV_per_atom": 19, "magnetic_order": "none"}, "notes_on_the_results": {"notes": ["Within 1.5 eV of the Fermi level the density of states, per eV and atom and averaged over about 0.1 eV, is highest (1.80) at the lower end of that range. Within 1.5 eV of the Fermi level it is lowest (0.19) at +0.30 eV.", "The rest of the states lies in shells that aren't named, such as most elements' outer s, or in no orbital, as between the atoms. At the Fermi level it is so large that the named shells are a poor description. Most metals' empty p shells aren't projected on, so their neighbours' counts and shares take in part of that weight."]}, "run_times": {"this_property": ["Our DFT code, r²SCAN single point with density of states (9 atoms, 294 k-points, 1,859-point k-mesh for the density of states): 19 s on 16 vCPUs (AMD EPYC)."]}}